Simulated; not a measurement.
{"formula": "YFeO3", "space_group": "P6_3/mmc", "property": "band gap and magnetic moments under pressure", "method": {"name": "r²SCAN+U (U = 2.5 eV on Fe), from cells of slightly less and more volume with the shape and atoms relaxed, at 0 K", "program": "dft", "known_error": "In our tests of r²SCAN on nine mostly stiff crystals without moments, the gap's dE/d ln V was on average 1.0 eV from the measured one and its dE/dP 7 meV per GPa, though a soft crystal's error per GPa can be many times that, and those tests say nothing of a magnet's slopes."}, "notes": ["The remaining notes are on the crystal's structure and ground state.", "In our tests on oxides, the gap in r²SCAN with a U missed measured ones by 0.5 eV on average, and was about as often too wide as too narrow.", "r²SCAN+U can choose the wrong magnetic order, or give one to a crystal that really has none."], "caution": "Some of these results are doubtful; see the notes after them.", "values": {"gap_slope_with_pressure_meV_per_GPa": -3.3, "gap_slope_with_log_volume_eV": 0.57, "least_direct_gap_slope_with_log_volume_eV": 0.59, "log_moment_slope_with_log_volume": 0.08, "hydrostatic_bulk_modulus_GPa": 175}, "structure": {"cell": {"a": 3.526, "c": 11.719}, "sites": [["Y", "2a", 0, 0, 0], ["Fe", "2c", "1/3", "2/3", 0.25], ["O", "2b", 0, 0, 0.25], ["O", "4f", "1/3", "2/3", 0.0856]], "relaxed_in": "r²SCAN+U (U = 2.5 eV on Fe)", "starting_structure": "a calculated one from the Materials Cloud three-dimensional crystals database, as copied in the data set Massive Atomic Diversity"}, "ground_state": {"method": "r²SCAN+U", "program": "dft", "energy_above_hull_meV_per_atom": 43, "band_gap_eV": 2.04, "magnetic_order": "antiferromagnetic"}, "notes_on_the_results": {"notes": ["With 2% less and more volume (steps of 0.02 in ln V), and the shape and atoms relaxed, in the same magnetic order, the pressure changes by +3.64 and −3.35 GPa, which is a bulk modulus of 175 GPa. Each 1% of volume changes a by 0.34% and c by 0.33%.", "The r²SCAN+U gap changes by −13 meV when squeezed and by +10 meV when stretched, so dE/d ln V is 0.57 eV and dE/dP is −3.3 meV per GPa.", "The gap stays direct, so the least direct gap has nearly the same slope.", "The integral of the spin density's size, which is 0.93 μB per atom, changes by −0.17% when squeezed and by +0.15% when stretched, so d ln m/d ln V is 0.08.", "A slope of under 1 eV in the volume is within the method's error, so even its sign is unsure.", "The remaining notes are on the crystal's structure and ground state.", "The crystal lies 43 meV per atom above another structure of this formula, a measured one (COD 2101386) in space group Pnma.", "A non-collinear magnetic order, of which none was calculated, is likely to be lower.", "In its magnetic order, a distortion shifts atoms by up to 0.03 Å, which is averaged out in the structure that is given."]}, "run_times": {"this_property": ["r²SCAN+U relaxation in a fixed cell, 6 runs (20 atoms, 162 k-points, spin-polarised): from 19 s (1 step) to 58 s (5 steps) on 16 vCPUs (AMD EPYC), summing to 3.4 min.", "r²SCAN+U single point with band energies, 3 runs (20 atoms, 162 k-points, spin-polarised): from 16 s (bands at 39 k-points) to 22 s (bands at 40 k-points) on 16 vCPUs (AMD EPYC), summing to 57 s.", "Together these used 69 vCPU-minutes."]}}